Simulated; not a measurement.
{"formula": "CIF3", "space_group": "Cmce", "property": "relaxed structure and formation energy", "method": {"name": "r²SCAN+rVV10", "program": "dft", "known_error": "On crystals of molecules or chains in our tests, it missed measured formation enthalpies by 0.07 eV per atom and volumes by 3% on average; but in 131 F-rich crystals, r²SCAN+rVV10, mostly without a U, made every volume smaller than the measured one, by 6% on average. Its competing phases and elements may have used any of our builds. Put on one zero, their energies agreed within 0.13 meV per atom in nine of ten, but about one magnetic run in fifty ended in another state."}, "notes": ["A learned potential took the relaxation's first steps, and DFT finished it. No distortion of lower symmetry was looked for, except any that an order of spins or orbitals brings, so the crystal may be unstable against one.", "The values with spin–orbit coupling rest on a further run, with no atom moved. All the others leave it out.", "The hull is built from a list of measured and predicted phases of these elements, in the same method. Most of those were relaxed by a learned potential and then loosely by DFT, which in a few left the potential's cell as it was.", "The cohesive energy is relative to free atoms, and not to free molecules.", "A label such as F1 counts that element's sites, in the structure's order.", "Our list of phases has no other structure of this formula, so none was compared.", "In a crystal of molecules, the gap in r²SCAN+rVV10 was typically 35 to 45% narrower than by G₀W₀ in our tests.", "With spin–orbit coupling a gap in r²SCAN+rVV10 is usually too narrow, so it needn't be nearer the real one than the gap without."], "structure": {"cell": {"a": 6.971, "b": 5.737, "c": 19.572}, "sites": [["C", "8f", 0, 0.1317, 0.0948], ["I", "8f", 0, 0.1477, 0.6848], ["F", "8f", 0, 0.0922, 0.8876], ["F", "16g", 0.1547, 0.1737, 0.0571]], "relaxed_in": "r²SCAN+rVV10", "before_relaxation": {"source": "a calculated one from the Materials Project", "space_group": "Cmce", "cell": {"a": 7.905, "b": 5.957, "c": 19.877}, "sites": [["C", "8f", 0, 0.1877, 0.0927], ["I", "8f", 0, 0.1076, 0.6833], ["F", "8f", 0, 0.0333, 0.8915], ["F", "16g", 0.1385, 0.231, 0.0552]]}}, "values": {"formation_energy_eV_per_atom": -1.335, "energy_above_hull_meV_per_atom": 191, "cohesive_energy_eV_per_atom": 3.7, "band_gap_eV": 3.72, "gap_is_direct": false, "least_direct_gap_eV": 3.85, "density_g_per_cm3": 3.33, "volume_Å3_per_atom": 19.57, "magnetic_order": "none", "formation_energy_with_spin_orbit_eV_per_atom": -1.333, "band_gap_with_spin_orbit_eV": 3.53, "least_direct_gap_with_spin_orbit_eV": 3.67, "dimensions_of_bonding": 0, "is_polar": false, "nearest_neighbours_Å": {"C–F": 1.33, "C–I": 2.17}, "neighbours": {"C": "3 F at 1.33 Å and 1 I at 2.17 Å", "I": "1 C at 2.17 Å", "F1": "1 C at 1.33 Å", "F2": "1 C at 1.33 Å"}, "lowest_mixture_of_other_formulas": [{"formula": "CF4", "space_group": "C2/c", "share_of_atoms": 0.75, "formation_energy_eV_per_atom": -2.036, "structure_is_from": "the Materials Project"}, {"formula": "I2", "share_of_atoms": 0.2}, {"formula": "C", "share_of_atoms": 0.05}], "energy_above_that_mixture_meV_per_atom": 191}, "notes_on_the_results": {"notes": ["The strongest bonds, judged by their lengths, form separate CIF₃ groups, and the shortest contact between those is F–F at 2.74 Å.", "The formation energy is relative to graphite, solid I₂ and F₂ molecules.", "No moments survive from a start with parallel spins.", "The band gap is indirect, from Γ to the zone-boundary point k = (1, 0, 0). The least direct gap lies at Γ. Here k is in the reciprocal axes of the conventional cell."]}, "run_times": {"relaxation_and_ground_state": ["r²SCAN+rVV10 single point, 2 runs (20 atoms): 6 s (21 k-points) and 14 s (24 k-points, spin-polarised) on 4 vCPUs (AMD EPYC 9R45).", "r²SCAN+rVV10 relaxation, 3 runs (20 atoms): from 17 s (24 k-points, 2 steps) to 29 s (24 k-points, 9 steps) on 4 vCPUs, summing to 64 s.", "r²SCAN+rVV10 single point with band energies, 2 runs (20 atoms, 24 k-points): 9 s (bands at 8 k-points) and 12 s (bands at 44 k-points) on 4 vCPUs.", "r²SCAN+rVV10+SOC single point with band energies, 2 runs (20 atoms, 21 k-points): 13 s (bands at 12 k-points) and 27 s (with a search for the band edges over many further k-points) on 16 vCPUs (Intel Xeon).", "Together these used 18 vCPU-minutes."]}}